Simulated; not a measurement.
{"formula": "Cs2SrCd2O4", "space_group": "C2/m", "property": "electric field gradients and quadrupole couplings", "method": {"name": "r²SCAN", "program": "dft", "known_error": "In our tests on 74 crystals, 83 quadrupole couplings of various elements lay typically 10% from the measured ones, and within 25% four times in five, though small ones can be far off."}, "notes": ["The gradients are for atoms at rest. Vzz is the tensor's principal value of largest size. A coupling is the size of eQVzz/h, for the isotope's tabulated quadrupole moment Q (Stone, IAEA, INDC(NDS)-0833, 2021). A site's number counts its element's sites in the structure's order.", "The remaining notes are on the crystal's structure and ground state.", "The gap of an oxide of Zn, Cd, In or tetravalent Sn in r²SCAN is often half the real one."], "caution": "Some of these results are doubtful; see the notes after them.", "values": {"sites": {"Cs": {"Vzz_1e21_V_per_m2": -14.0, "asymmetry": 0.65, "isotope": "133Cs", "quadrupole_coupling_size_MHz": 1.16, "highest_NQR_line_MHz": 0.238}, "Sr": {"Vzz_1e21_V_per_m2": 6.48, "asymmetry": 0.41, "isotope": "87Sr", "quadrupole_coupling_size_MHz": 47.8, "highest_NQR_line_MHz": 7.86}, "Cd": {"Vzz_1e21_V_per_m2": -20.1, "asymmetry": 0.51}, "O1": {"Vzz_1e21_V_per_m2": 3.35, "asymmetry": 0.83, "Vzz_axis": "towards a neighbouring Cd", "isotope": "17O", "quadrupole_coupling_size_MHz": 2.08, "highest_NQR_line_MHz": 0.564}, "O2": {"Vzz_1e21_V_per_m2": 8.85, "asymmetry": 0.0, "Vzz_axis": "towards a neighbouring Cd", "isotope": "17O", "quadrupole_coupling_size_MHz": 5.48, "highest_NQR_line_MHz": 1.64}}}, "structure": {"cell": {"a": 13.7, "b": 3.87, "c": 9.686, "beta": 131.66}, "sites": [["Cs", "4i", 0.1665, 0, 0.7686], ["Sr", "2a", 0, 0, 0], ["Cd", "4i", 0.3668, 0, 0.6347], ["O", "4i", 0.217, 0, 0.338], ["O", "4i", 0.4412, 0, 0.1097]], "relaxed_in": "r²SCAN", "starting_structure": "a guess, made by putting other elements into another crystal's structure, and relaxing or resizing it with learned potentials"}, "ground_state": {"method": "r²SCAN", "program": "dft", "energy_above_hull_meV_per_atom": 0, "magnetic_order": "none"}, "notes_on_the_results": {"notes": ["By Löwdin's projections, O1's p orbital along the axis of Vzz holds 1.67 electrons, and the two across it 1.74 each on average; O2's p orbital along the axis of Vzz holds 1.56 electrons, and the two across it 1.74 each on average. These counts move charge from anions to cations, so they compare only between sites with like neighbours, and to about 0.03 electron. In our tests an imbalance of under 0.2 electron followed the gradient poorly.", "Where the asymmetry is near 1, Vzz's sign and axis say little."]}, "run_times": {"this_property": ["r²SCAN single point with electric field gradients (9 atoms, 225 k-points): 22 s on 4 vCPUs (Intel Xeon).", "r²SCAN single point (9 atoms, 225 k-points): 28 s on 4 vCPUs (Intel Xeon).", "Together these used 3.3 vCPU-minutes."]}}